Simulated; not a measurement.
{"formula": "Ca2Au3GaAl4", "space_group": "P-4m2", "property": "optical response and colour of a metal", "method": {"name": "r²SCAN", "program": "dft", "known_error": "In our tests on 21 metals, its reflectance near 633 nm missed the measured one by 4 percentage points in the median, but by 19 to 28 in copper, TiN and AuAl₂, and in an earlier test by 38 in VN."}, "notes": ["The spectrum is that of independent particles, without local fields or spin–orbit coupling. The free electrons' damping isn't calculated, but taken as 0.1 eV. The transitions between bands are smeared by 0.1 eV, and their lifetimes, which would smooth peaks and dips, are left out.", "A reflectance is a flat surface's at normal incidence, and the colour is that of its mirror reflection in daylight. They and ε are means over polarisations. The film is free-standing and has that mean ε, and the sunlight is AM1.5G. The sphere is far smaller than the wavelength, and a value for a range is a mean over photon energy. The dip is the lowest clear local minimum from 390 to 750 nm, and its place is only rough.", "r²SCAN puts the filled d bands of Au too high, so any transitions from them begin too low, in a true metal by some tenths of an eV.", "The lowest plasmon is taken as the first energy at which ε₁ rises through zero with an ε₂ under 2, or under 5 if that zero is sharp. The strongest peak of energy loss can lie far higher. Over 8 eV ε₁ often grazes zero, so the plasmon can be many eV wide, and another zero could have counted. Its energy hasn't been tested against measurement."], "values": {"unscreened_plasma_energy_of_free_electrons_eV": 5.68, "least_unscreened_plasma_energy_over_polarisations_eV": 4.28, "polarisation_of_plasmon_and_onset": "across c", "lowest_plasmon_eV": 12.86, "interband_onset_eV": null, "reflectance_percent": {"450 nm": 54, "550 nm": 65, "633 nm": 68, "650 nm": 67}, "permittivity_at_633_nm": {"ε1": -12, "ε2": 19}, "dip_in_reflectance": {"wavelength_nm": 740, "reflectance_percent": 60}, "interband_ε2": {"0.5 eV": 79, "0.75 eV": 34, "1 eV": 31, "1.25 eV": 20, "1.5 eV": 15, "2 eV": 17, "3 eV": 8.6, "5 eV": 5.0}, "plasmonic_quality_−ε1/ε2_at_633_nm": 0.62, "colour_CIELAB": {"L*": 84, "a*": 3, "b*": 9, "C*": 10}, "sunlight_absorbed_by_an_opaque_piece_percent": 32, "daylight_through_a_10_nm_film_percent": 32, "width_of_hyperbolic_range_eV": 0.0, "absorption_of_a_small_sphere_in_water_um2_per_um3": {"400 to 700 nm": 22, "700 to 1350 nm": 5.2}, "mean_interband_ε2_from_800_to_2500_nm": 31}, "structure": {"cell": {"a": 4.303, "c": 10.795}, "sites": [["Ca", "2g", 0, 0.5, 0.2482], ["Au", "1a", 0, 0, 0], ["Au", "2g", 0, 0.5, 0.6326], ["Ga", "1b", 0.5, 0.5, 0], ["Al", "1c", 0.5, 0.5, 0.5], ["Al", "1d", 0, 0, 0.5], ["Al", "2g", 0, 0.5, 0.8641]], "relaxed_in": "r²SCAN", "starting_structure": "a calculated one from the Alexandria database"}, "ground_state": {"method": "r²SCAN", "program": "dft", "energy_above_hull_meV_per_atom": 25, "magnetic_order": "none"}, "notes_on_the_results": {"notes": ["The free electrons' plasma energy is 5.68 eV (6.3 across c and 4.3 along c). The plasmon is given for light polarised across c, where the crystal conducts best. With the transitions between bands, the lowest plasmon lies at 12.86 eV, where that polarisation's ε₁ rises through zero and ε₂, with the free electrons' part, is 0.99.", "Up to 8 eV, the mean ε₂ of the transitions between bands has a local peak of 21 at 1.8 eV. For light polarised across c, the ε₂ of the transitions between bands is already over 1 at 0.3 eV, the lowest energy that is looked at, so no onset is given. A clear window, in which it stays under 1 just above the plasmon, is looked for only where the plasmon lies under 5 eV.", "The absorption of a small sphere of it in water has no strong, clear peak between 0.5 and 5 eV, but rises to 101 μm² per μm³ by 5 eV. The sphere's plasmon needs ε₁ near −3.5 and a small ε₂."]}, "run_times": {"this_property": ["r²SCAN single point with independent-particle optics (10 atoms, 294 k-points, 147-point k-mesh for the optics, 122 bands, k·p interpolation between the k-points): 77 s on 4 vCPUs (AMD EPYC)."]}}